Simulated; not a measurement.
{"formula": "K2BeVSe4", "space_group": "Fddd", "property": "Bader charges", "method": {"name": "r²SCAN+rVV10, with Bader's analysis of the density", "program": "our DFT code", "known_error": "In our tests on over 100 crystals, our DFT code's and VASP's mean charges of an element differed by 0.01 e in the median, and by about 0.3 e at most, in perchlorates, where our DFT code's match a calculation with all the electrons."}, "notes": ["A Bader charge is not an oxidation state: in a salt it's usually smaller, and in an alloy it also counts how the atoms share the space.", "Our own script averages the atoms' charges, and gives any maximum of the density on a bond between two like atoms of a non-metal or metalloid to those atoms.", "Electrons between the atoms, as in an electride, count as an atom's unless the density has a maximum there.", "The remaining notes are on the crystal's structure and ground state.", "Without a U, r²SCAN+rVV10 can turn an insulating sulfide or selenide with moments into a metal, as r²SCAN did GaV₄S₈ in our tests, though most such metals had no gap in HSE06 either.", "r²SCAN+rVV10 can give a metal moments that are too large, or that the real one lacks, and can choose the wrong order."], "caution": "The crystal's structure or ground state is in some doubt; see the notes after the results.", "structure": {"origin_choice": 2, "cell": {"a": 5.594, "b": 13.135, "c": 23.367}, "sites": [["K", "16g", 0.125, 0.125, 0.305], ["Be", "8a", 0.125, 0.125, 0.125], ["V", "8b", 0.125, 0.125, 0.625], ["Se", "32h", 0.1134, 0.2773, 0.4297]], "relaxed_in": "r²SCAN+rVV10", "starting_structure": "a calculated one from the Alexandria database"}, "values": {"mean_charges_e": {"K": 0.83, "Be": 1.62, "V": 1.39, "Se": -1.17}, "mean_basin_volumes_Å3": {"K": 22.3, "Be": 2.3, "V": 11.3, "Se": 39.1}}, "ground_state": {"method": "r²SCAN+rVV10", "program": "our DFT code", "energy_above_hull_meV_per_atom": 54, "magnetic_order": "ferromagnetic", "kind_of_order_is_decided_in_this_method": false}, "notes_on_the_results": {"notes": ["The remaining notes are on the crystal's structure and ground state.", "The magnetic order is undecided, since the lowest states are too close to rank with confidence."]}, "run_times": {"this_property": ["Our DFT code, r²SCAN+rVV10 single point with Bader charges (16 atoms, 240 k-points, spin-polarised): 89 s on 16 vCPUs (Intel Xeon)."]}}